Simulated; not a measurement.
{"formula": "CoNi2Ir8", "space_group": "C2/m", "property": "Bader charges", "method": {"name": "r²SCAN, with Bader's analysis of the density", "program": "our DFT code", "known_error": "In our tests on over 100 crystals, our DFT code's and VASP's mean charges of an element differed by 0.01 e in the median, and by about 0.3 e at most, in perchlorates, where our DFT code's match a calculation with all the electrons."}, "notes": ["Sites are numbered by element in the order of the structure's list, and are given only where an element's atoms differ by 0.05 e or more.", "A Bader charge is not an oxidation state: in a salt it's usually smaller, and in an alloy it also counts how the atoms share the space.", "Our own script averages the atoms' charges, and gives any maximum of the density on a bond between two like atoms of a non-metal or metalloid to those atoms.", "Electrons between the atoms, as in an electride, count as an atom's unless the density has a maximum there.", "The values leave out spin–orbit coupling.", "The remaining notes are on the crystal's structure and ground state.", "r²SCAN puts the magnetic metals Cr, Fe and Co too low in energy beside many of their compounds, so one that has been made can seem unstable, most of all where that element is among its competing phases.", "r²SCAN can give a metal moments that are too large, or that the real one lacks, and can choose the wrong order."], "values": {"mean_charges_e": {"Co": 0.58, "Ni": 0.31, "Ir": -0.15}, "charges_of_unlike_sites_e": {"Ir1": -0.14, "Ir2": -0.15, "Ir3": -0.18, "Ir4": -0.13}, "mean_basin_volumes_Å3": {"Co": 9.2, "Ni": 9.8, "Ir": 14.8}}, "structure": {"cell": {"a": 13.54, "b": 3.778, "c": 5.971, "beta": 105.71}, "sites": [["Co", "2a", 0, 0, 0], ["Ni", "4i", 0.2715, 0, 0.3628], ["Ir", "4i", 0.093, 0, 0.4564], ["Ir", "4i", 0.181, 0, 0.9068], ["Ir", "4i", 0.3614, 0, 0.8145], ["Ir", "4i", 0.4553, 0, 0.268]], "relaxed_in": "r²SCAN", "starting_structure": "a calculated one from the Alexandria database"}, "ground_state": {"method": "r²SCAN", "program": "our DFT code", "energy_above_hull_meV_per_atom": 27, "magnetic_order": "antiferromagnetic"}, "run_times": {"this_property": ["Our DFT code, r²SCAN single point with Bader charges (22 atoms, 294 k-points, spin-polarised): 2.0 min on 16 vCPUs (AMD EPYC)."]}}